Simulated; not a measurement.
{"formula": "Ti2PdAl", "space_group": "Cmmm", "property": "optical response and colour of a metal", "method": {"name": "r²SCAN", "program": "dft", "known_error": "In our tests on 21 metals, its reflectance near 633 nm missed the measured one by 4 percentage points in the median, but by 19 to 28 in copper, TiN and AuAl₂, and in an earlier test by 38 in VN."}, "notes": ["The spectrum is that of independent particles, without local fields or spin–orbit coupling. The free electrons' damping isn't calculated, but taken as 0.1 eV. The transitions between bands are smeared by 0.1 eV, and their lifetimes, which would smooth peaks and dips, are left out.", "A reflectance is a flat surface's at normal incidence, and the colour is that of its mirror reflection in daylight. They and ε are means over polarisations. The film is free-standing and has that mean ε, and the sunlight is AM1.5G. The sphere is far smaller than the wavelength, and a value for a range is a mean over photon energy.", "These are the figures of the magnetic order that is given, and can change much with that order. The plasma energy and colour can be far off if the moments are false.", "The lowest plasmon is taken as the first energy at which ε₁ rises through zero with an ε₂ under 2, or under 5 if that zero is sharp. The strongest peak of energy loss can lie far higher. Over 8 eV ε₁ often grazes zero, so the plasmon can be many eV wide, and another zero could have counted. Its energy hasn't been tested against measurement.", "The remaining notes are on the crystal's structure and ground state.", "r²SCAN can give a metal moments that are too large, or that the real one lacks, and can choose the wrong order."], "caution": "The crystal's structure or ground state is in some doubt; see the notes after the results.", "values": {"unscreened_plasma_energy_of_free_electrons_eV": 3.67, "least_unscreened_plasma_energy_over_polarisations_eV": 2.84, "polarisation_of_plasmon_and_onset": "along a", "lowest_plasmon_eV": 15.71, "interband_onset_eV": null, "reflectance_percent": {"450 nm": 50, "550 nm": 53, "633 nm": 55, "650 nm": 56}, "permittivity_at_633_nm": {"ε1": -2.7, "ε2": 17}, "interband_ε2": {"0.5 eV": 62, "0.75 eV": 56, "1 eV": 41, "1.25 eV": 31, "1.5 eV": 25, "2 eV": 17, "3 eV": 13, "5 eV": 8.1}, "plasmonic_quality_−ε1/ε2_at_633_nm": 0.16, "colour_CIELAB": {"L*": 78, "a*": 0, "b*": 3, "C*": 3}, "sunlight_absorbed_by_an_opaque_piece_percent": 40, "daylight_through_a_10_nm_film_percent": 26, "width_of_hyperbolic_range_eV": 0.0, "absorption_of_a_small_sphere_in_water_um2_per_um3": {"400 to 700 nm": 17, "700 to 1350 nm": 5.0}, "mean_interband_ε2_from_800_to_2500_nm": 42}, "structure": {"cell": {"a": 5.542, "b": 8.048, "c": 2.84}, "sites": [["Ti", "4e", 0.25, 0.25, 0], ["Pd", "2c", 0.5, 0, 0.5], ["Al", "2d", 0, 0, 0.5]], "relaxed_in": "r²SCAN", "starting_structure": "a calculated one from the Alexandria database"}, "ground_state": {"method": "r²SCAN", "program": "dft", "energy_above_hull_meV_per_atom": 47, "magnetic_order": "antiferromagnetic", "kind_of_order_is_decided_in_this_method": false}, "notes_on_the_results": {"notes": ["The free electrons' plasma energy is 3.67 eV (4.5 along a, 2.8 along b and 3.4 along c). The plasmon is given for light polarised along a, where the crystal conducts best. That polarisation's ε₁ first rises through zero at 2.67 eV, but with an ε₂ of 15 that is too damped to count as a plasmon. The lowest zero that is sharp, or has little loss, is the plasmon at 15.71 eV.", "For light polarised along a, the ε₂ of the transitions between bands is already over 1 at 0.3 eV, the lowest energy that is looked at, so no onset is given. A clear window, in which it stays under 1 just above the plasmon, is looked for only where the plasmon lies under 5 eV.", "At 633 nm, depending on the polarisation, it reflects 55% along a, 58% along b and 51% along c, a contrast of 8 points by the unrounded values.", "The absorption of a small sphere of it in water has no strong, clear peak between 0.5 and 5 eV, but rises to 55 μm² per μm³ by 5 eV. The sphere's plasmon needs ε₁ near −3.5 and a small ε₂.", "From 3.33 eV to 5.52 eV, ε₁ is negative for one polarisation and positive for another, and that is the widest of several such stretches. But to count as hyperbolic it has to be larger in size than ε₂ in both, and no such range is 0.05 eV wide. Within that stretch it comes nearest at 4.08 eV, where ε is −0.67 + 11i along a, 1.7 + 8.0i along b and −3.3 + 8.4i along c.", "The remaining notes are on the crystal's structure and ground state.", "The magnetic order is undecided, since the lowest states are too close to rank with confidence."]}, "run_times": {"this_property": ["r²SCAN single point with independent-particle optics (8 atoms, 1,632 k-points, 816-point k-mesh for the optics, 116 bands, k·p interpolation between the k-points, spin-polarised): 2.2 min on 16 vCPUs (Intel Xeon)."]}}